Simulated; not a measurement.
{"formula": "Rb2NpSnTe4", "space_group": "P2/m", "property": "altermagnetism and spin splitting", "method": {"name": "r²SCAN+rVV10", "program": "dft", "known_error": "Its classing of a given order agreed with a second analysis for all 137 antiferromagnets in our tests, so it is as sure as the calculated order and structure."}, "notes": ["The values leave out spin–orbit coupling.", "The remaining notes are on the crystal's structure and ground state.", "A partly filled 5f shell has several states in r²SCAN, and a calculation can end in one that is up to 0.1 eV per atom above the lowest, with another gap and another ranking of the magnetic orders.", "The moments on neptunium are the spins alone, without the orbital moment, which opposes the spin and is usually as large or larger. The real moments on neptunium, and their order, may be quite different, or they may vanish.", "r²SCAN+rVV10 can choose the wrong magnetic order, or give one to a crystal that really has none."], "caution": "The crystal's structure or ground state is in some doubt; see the notes after the results.", "values": {"is_altermagnet": false, "largest_spin_moment_within_a_sphere_μB": 3.38}, "structure": {"cell": {"a": 8.008, "b": 4.573, "c": 8.68, "beta": 107.11}, "sites": [["Rb", "1a", 0, 0, 0], ["Rb", "1e", 0.5, 0.5, 0], ["Np", "1f", 0, 0.5, 0.5], ["Sn", "1g", 0.5, 0, 0.5], ["Te", "2m", 0.2267, 0, 0.6992], ["Te", "2n", 0.2552, 0.5, 0.301]], "relaxed_in": "r²SCAN+rVV10", "starting_structure": "a calculated one from the Alexandria database"}, "ground_state": {"method": "r²SCAN+rVV10", "program": "dft", "energy_above_hull_meV_per_atom": 43, "magnetic_order": "antiferromagnetic"}, "notes_on_the_results": {"notes": ["In the calculated order, spins are parallel out to 4.57 Å, and opposed in all of the Np–Np pairs at 8.01 Å and in all at 8.68 Å. The real crystal's pattern can be another.", "It isn't an altermagnet, since a translation takes one spin's atoms to the other's, which makes the two spins' bands the same at every k-point. None of the orders that were searched is one.", "The remaining notes are on the crystal's structure and ground state.", "In r²SCAN+rVV10, a gap as narrow as this crystal's is often half the real one, or less."]}}